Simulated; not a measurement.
{"formula": "Cu2HgI5", "space_group": "P1", "property": "relaxed structure and formation energy", "method": {"name": "r²SCAN+rVV10", "program": "dft", "known_error": "On compounds with a large volume per atom in our tests, it missed measured formation enthalpies by 0.06 eV per atom and volumes by 1.7% on average. Its competing phases and elements may have used any of our builds. Put on one zero, their energies agreed within 0.13 meV per atom in nine of ten, but about one magnetic run in fifty ended in another state."}, "notes": ["DFT took every step of the relaxation. No distortion of lower symmetry was looked for, except any that an order of spins or orbitals brings, so the crystal may be unstable against one.", "The values with spin–orbit coupling rest on a further run, with no atom moved and the spins started along c. All the others leave it out.", "The hull is built from a list of measured and predicted phases of these elements, in the same method. Most of those were relaxed by a learned potential and then loosely by DFT, which in a few left the potential's cell as it was.", "In our tests the cohesive energies of 22 transition metals missed by 0.4 eV per atom on average, and a compound carries its elements' errors in proportion.", "A label such as Cu1 counts that element's sites, in the structure's order.", "The formation energy is relative to fcc Cu, solid Hg and solid I₂.", "Our list of phases has no other structure of this formula, so none was compared.", "r²SCAN binds monovalent Cu in halides too weakly against divalent Cu and the metal, by 0.3 to 0.5 eV for each Cu atom in our tests against measurement. So it makes the real CuCl, CuBr and CuI unstable, and halides with less Cu too stable.", "Without a U, r²SCAN+rVV10 can turn an insulating oxide or halide with moments into a metal.", "r²SCAN+rVV10 can give a metal moments that are too large, or that the real one lacks, and can choose the wrong order."], "caution": "Some of these results are doubtful; see the notes after them.", "values": {"formation_energy_eV_per_atom": -0.178, "energy_above_hull_meV_per_atom": 74, "cohesive_energy_eV_per_atom": 2.21, "band_gap_eV": 0.0, "states_at_fermi_level_per_eV_per_atom": 0.35, "unenhanced_sommerfeld_coefficient_mJ_per_K2_per_mol_of_atoms": 0.82, "density_g_per_cm3": 5.85, "volume_Å3_per_atom": 34.12, "magnetic_order": "antiferromagnetic", "kind_of_order_is_decided_in_this_method": false, "net_moment_μB_per_formula_unit": 0.0, "formation_energy_with_spin_orbit_eV_per_atom": -0.175, "band_gap_with_spin_orbit_eV": 0.0, "states_at_fermi_level_with_spin_orbit_per_eV_per_atom": 0.49, "dimensions_of_bonding": 3, "is_polar": true, "nearest_neighbours_Å": {"Cu–I": 2.54, "Hg–I": 2.7}, "neighbours": {"Cu1 and Cu2": "4 I at 2.54 to 2.67 Å [CuI₄, with angles of 95 to 146°]", "Hg": "4 I at 2.70 to 3.10 Å [HgI₄, with angles of 81 to 135°]", "I1 and I4": "1 Cu at 2.59 to 2.60 Å and 1 Hg at 2.70 to 2.71 Å (Cu–I–Hg 111 to 113°)", "I2": "2 Cu at 2.54 and 2.55 Å (83° apart)", "I3": "2 Cu at 2.64 and 2.67 Å (137° apart) and 1 Hg at 2.94 Å", "I5": "2 Cu at 2.60 and 2.63 Å (104° apart) and 1 Hg at 3.10 Å"}, "shortest_distances_of_other_pairs_Å": {"Cu–Cu": 3.35, "Cu–Hg": 3.52}, "lowest_mixture_of_other_formulas": [{"formula": "Cu3I4", "space_group": "P-43m", "share_of_atoms": 0.583, "formation_energy_eV_per_atom": -0.217, "structure_is_from": "OQMD"}, {"formula": "HgI2", "space_group": "Cmc2_1", "share_of_atoms": 0.375, "formation_energy_eV_per_atom": -0.332, "structure_is_from": "the Materials Project"}, {"formula": "I2", "share_of_atoms": 0.042}], "energy_above_that_mixture_meV_per_atom": 74}, "structure": {"cell": {"a": 6.907, "b": 6.238, "c": 7.856, "alpha": 114.93, "beta": 85.3, "gamma": 116.29}, "sites": [["Cu", "1a", 0, 0, 0], ["Cu", "1a", 0.3573, 0.7561, 0.8338], ["Hg", "1a", 0.3763, 0.8158, 0.2987], ["I", "1a", 0.0805, 0.9979, 0.3158], ["I", "1a", -0.0361, 0.5887, 0.7103], ["I", "1a", 0.3176, 0.3761, 0.928], ["I", "1a", 0.5773, 0.7651, 0.5505], ["I", "1a", 0.6882, 1.1384, 0.093]], "relaxed_in": "r²SCAN+rVV10", "before_relaxation": {"source": "a calculated one from the Alexandria database", "space_group": "P1", "cell": {"a": 7.301, "b": 7.32, "c": 8.196, "alpha": 91.34, "beta": 90.11, "gamma": 115.86}, "sites": [["Cu", "1a", 0, 0, 0], ["Cu", "1a", 0.3316, 0.6865, 0.7951], ["Hg", "1a", 0.3145, 0.7026, 0.2735], ["I", "1a", 0.0832, 0.9253, 0.2888], ["I", "1a", 0.1072, 0.872, 0.7469], ["I", "1a", 0.1174, 0.3998, 0.9995], ["I", "1a", 0.4583, 0.5711, 0.5379], ["I", "1a", 0.6104, 0.9224, 0.0065]]}}, "notes_on_the_results": {"notes": ["The states at the Fermi level are averaged over about 0.1 eV. Its bands overlap so little that this average may be what gives it most of them, so they and the Sommerfeld coefficient are only rough.", "The crystal's relaxation moved far from the starting structure.", "Through its 4 I, Cu1 shares corners with 3 Cu (Cu–I–Cu 83 to 137°) and 3 Hg. Through its 4 I, Cu2 shares an edge with 1 Hg, and corners with 3 Cu (Cu–I–Cu 83 to 137°) and 1 Hg. Through its 4 I, Hg shares an edge with 1 Cu, and corners with 4 Cu.", "The magnetic order is undecided, since the lowest states are too close to rank with confidence.", "Any gap is under 0.05 eV, as the valence and conduction bands touch or nearly do."]}, "run_times": {"relaxation_and_ground_state": ["The learned potential PET-MAD, first guess at the structure, which DFT may not use (8 atoms): 8 s on 4 vCPUs (AMD EPYC).", "r²SCAN+rVV10 single point, 60 runs: from 5 s (8 atoms, 120 k-points, light settings) to 90 s (16 atoms, 160 k-points, spin-polarised) on 16 vCPUs, summing to 30 min.", "r²SCAN+rVV10 relaxation, 5 runs (8 atoms): from 5 s (60 k-points, 2 steps) to 2.5 min (120 k-points, spin-polarised, 16 steps) on 16 vCPUs, summing to 4.4 min.", "r²SCAN+rVV10 single point with band energies (16 atoms, 160 k-points, bands at 259 k-points, spin-polarised): 7.9 min on 16 vCPUs (Intel Xeon).", "r²SCAN+rVV10 single point with density of states (16 atoms, 45 k-points, 360-point k-mesh for the density of states, spin-polarised): 8.6 min on 16 vCPUs (Intel Xeon).", "r²SCAN+rVV10+SOC single point with density of states (16 atoms, 45 k-points, 360-point k-mesh for the density of states): 2.3 min on 16 vCPUs (AMD EPYC).", "Together these used 14 vCPU-hours."]}}